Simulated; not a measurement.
{"formula": "MoCo2Zn", "space_group": "Fm-3m", "property": "relaxed structure and formation energy", "method": {"name": "r²SCAN", "program": "dft", "known_error": "On magnetic metals in our tests, it missed measured formation enthalpies by 0.08 eV per atom and volumes by 2% on average. Its competing phases and elements may have used any of our builds. Put on one zero, their energies agreed within 0.13 meV per atom in nine of ten, but about one magnetic run in fifty ended in another state."}, "notes": ["A learned potential took the relaxation's first steps, and DFT finished it. No distortion of lower symmetry was looked for, except any that an order of spins or orbitals brings, so the crystal may be unstable against one.", "The hull is built from a list of measured and predicted phases of these elements, in the same method. Most of those were relaxed by a learned potential and then loosely by DFT, which in a few left the potential's cell as it was.", "In our tests the cohesive energies of 22 transition metals missed by 0.4 eV per atom on average, and a compound carries its elements' errors in proportion.", "The states at the Fermi level are averaged over about 0.1 eV.", "The formation energy is relative to bcc Mo, ferromagnetic fcc Co (lower in r²SCAN than its usual form) and hcp Zn.", "Our list of phases has no other structure of this formula, so none was compared.", "r²SCAN puts the magnetic metals Cr, Fe and Co too low in energy beside many of their compounds, so one that has been made can seem unstable, most of all where that element is among its competing phases. In our tests, the formation energies of CoSb, Co₂P, Zr₂Co, HfCo₂, FeGe, FeSi and Cr₃Si lay about 0.1 to 0.2 eV per atom above measured ones, but those of Pt's alloys with Cr or Fe (CrPt₃, FePt, FePt₃ and Fe₃Pt) lay about as far below.", "r²SCAN can give a metal moments that are too large, or that the real one lacks, and can choose the wrong order."], "caution": "Some of these results are doubtful; see the notes after them.", "structure": {"cell": {"a": 5.821}, "sites": [["Mo", "4a", 0, 0, 0], ["Co", "8c", 0.25, 0.25, 0.25], ["Zn", "4b", 0.5, 0.5, 0.5]], "relaxed_in": "r²SCAN", "before_relaxation": {"source": "a calculated one from the Alexandria database", "space_group": "I4/mmm", "cell": {"a": 3.795, "c": 6.886}, "sites": [["Mo", "2a", 0, 0, 0], ["Co", "4d", 0, 0.5, 0.25], ["Zn", "2b", 0, 0, 0.5]]}}, "values": {"formation_energy_eV_per_atom": 0.041, "energy_above_hull_meV_per_atom": 70, "cohesive_energy_eV_per_atom": 4.1, "band_gap_eV": 0.0, "states_at_fermi_level_per_eV_per_atom": 0.26, "unenhanced_sommerfeld_coefficient_mJ_per_K2_per_mol_of_atoms": 0.61, "density_g_per_cm3": 9.4, "volume_Å3_per_atom": 12.33, "magnetic_order": "ferromagnetic", "kind_of_order_is_decided_in_this_method": true, "net_moment_μB_per_formula_unit": 2.02, "dimensions_of_bonding": 3, "is_polar": false, "nearest_neighbours_Å": {"Co–Zn": 2.52, "Mo–Co": 2.52}, "neighbours": {"Mo": "8 Co at 2.52 Å and 6 Zn at 2.91 Å", "Co": "4 Mo at 2.52 Å, 4 Zn at 2.52 Å and 6 Co at 2.91 Å", "Zn": "8 Co at 2.52 Å and 6 Mo at 2.91 Å"}, "lowest_mixture_of_other_formulas": [{"formula": "Co2Zn3", "space_group": "P4_132", "share_of_atoms": 0.417, "formation_energy_eV_per_atom": -0.069, "structure_is_from": "our own calculations"}, {"formula": "Co", "share_of_atoms": 0.333}, {"formula": "Mo", "share_of_atoms": 0.25}], "energy_above_that_mixture_meV_per_atom": 70}, "notes_on_the_results": {"notes": ["The crystal's relaxation moved far from the starting structure.", "The crystal's relaxation began in space group I4/mmm with 4 atoms in the primitive cell, and ended within 0.03 Å of the higher symmetry of space group Fm-3m.", "Its electrons could fill whole bands, but these overlap the next by at least 0.79 eV."]}, "run_times": {"relaxation_and_ground_state": ["The learned potential PET-OMat, first guess at the structure, which DFT may not use (4 atoms): 13 s on 4 vCPUs (AMD EPYC).", "r²SCAN single point, 24 runs: from 6 s (4 atoms, 800 k-points, light settings) to 33 s (8 atoms, 432 k-points, spin-polarised, light settings) on 4 vCPUs (Intel Xeon), summing to 6.3 min.", "r²SCAN single point, 5 runs (spin-polarised): from 9 s (8 atoms, 500 k-points, light settings) to 1.8 min (16 atoms, 2,000 k-points) on 16 vCPUs (Intel Xeon), summing to 3.2 min.", "r²SCAN relaxation, 3 runs (4 atoms, spin-polarised): from 20 s (800 k-points, 4 steps) to 21 s (800 k-points, 5 steps) on 4 vCPUs (Intel Xeon), summing to 61 s.", "r²SCAN relaxation, 10 runs (spin-polarised): from 11 s (8 atoms, 392 k-points, 4 steps) to 90 s (16 atoms, 240 k-points, 11 steps) on 16 vCPUs (Intel Xeon), summing to 4.5 min.", "r²SCAN single point with band energies (4 atoms, 16×16×16 k-mesh, bands at 145 k-points, spin-polarised): 27 s on 4 vCPUs (Intel Xeon).", "Together these used 2.6 vCPU-hours."]}}